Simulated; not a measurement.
{"formula": "GaTaOBr4", "space_group": "C2", "property": "relaxed structure and formation energy", "method": {"name": "r²SCAN+rVV10", "program": "dft", "known_error": "On layered crystals in our tests, it missed measured formation enthalpies by 0.08 eV per atom and volumes by 1.9% on average. Its competing phases and elements may have used any of our builds. Put on one zero, their energies agreed within 0.13 meV per atom in nine of ten, but about one magnetic run in fifty ended in another state."}, "notes": ["The values with spin–orbit coupling rest on a further run, with no atom moved. All the others leave it out.", "The hull is built from a list of measured and predicted phases of these elements, in the same method. Most of those were relaxed by a learned potential and then loosely by DFT, which in a few left the potential's cell as it was.", "In our tests the cohesive energies of 22 transition metals missed by 0.4 eV per atom on average, and a compound carries its elements' errors in proportion.", "A label such as Br1 counts that element's sites, in the structure's order.", "Our list of phases has no other structure of this formula, so none was compared.", "The gap of a halide in r²SCAN+rVV10 is typically 25 to 35% too narrow, by our tests."], "structure": {"cell": {"a": 13.193, "b": 3.861, "c": 7.404, "beta": 106.71}, "sites": [["Ga", "2a", 0, 0, 0], ["Ta", "2b", 0, 0.5488, 0.5], ["O", "2b", 0, 0.0696, 0.5], ["Br", "4c", 0.1399, 0.577, 0.3251], ["Br", "4c", 0.1428, 0.5784, 0.8157]], "relaxed_in": "r²SCAN+rVV10", "before_relaxation": {"source": "a calculated one from the Alexandria database", "space_group": "C2", "cell": {"a": 14.932, "b": 3.917, "c": 7.564, "beta": 105.23}, "sites": [["Ga", "2a", 0, 0, 0], ["Ta", "2b", 0, 0.5692, 0.5], ["O", "2b", 0, 0.0945, 0.5], ["Br", "4c", 0.1246, 0.6024, 0.3227], ["Br", "4c", 0.1255, 0.6036, 0.8056]]}}, "values": {"formation_energy_eV_per_atom": -1.329, "energy_above_hull_meV_per_atom": 58, "cohesive_energy_eV_per_atom": 4.21, "band_gap_eV": 1.43, "gap_is_direct": false, "least_direct_gap_eV": 1.84, "density_g_per_cm3": 5.39, "volume_Å3_per_atom": 25.8, "magnetic_order": "none", "formation_energy_with_spin_orbit_eV_per_atom": -1.326, "band_gap_with_spin_orbit_eV": 1.41, "least_direct_gap_with_spin_orbit_eV": 1.74, "dimensions_of_bonding": 2, "is_polar": true, "nearest_neighbours_Å": {"Ta–O": 1.85, "Ta–Br": 2.54, "Ga–Br": 3.05}, "neighbours": {"Ga": "8 Br at 3.05 to 3.45 Å", "Ta": "2 O at 1.85 and 2.01 Å (180° apart) and 4 Br (2 at 2.54 and 2 at 2.55 Å) [TaO₂Br₄ octahedron]", "O": "2 Ta at 1.85 and 2.01 Å (180° apart)", "Br1": "1 Ta at 2.54 Å and 2 Ga at 3.05 and 3.41 Å", "Br2": "1 Ta at 2.55 Å and 2 Ga at 3.09 and 3.45 Å"}, "shortest_distances_of_other_pairs_Å": {"Ga–O": 3.71, "Ga–Ga": 3.86, "Ta–Ta": 3.86}, "lowest_mixture_of_other_formulas": [{"formula": "TaOBr2", "space_group": "C2/m", "share_of_atoms": 0.571, "formation_energy_eV_per_atom": -1.799, "structure_is_by_analogy": true}, {"formula": "GaBr2", "space_group": "C2/m", "share_of_atoms": 0.429, "formation_energy_eV_per_atom": -0.838, "structure_is_from": "Alexandria"}], "energy_above_that_mixture_meV_per_atom": 58}, "notes_on_the_results": {"notes": ["DFT reaches this structure both by itself and after a learned potential has taken the relaxation's first steps. No distortion of lower symmetry was looked for, except any that an order of spins or orbitals brings, so the crystal may be unstable against one.", "Through its 8 Br, Ga shares faces with 2 Ga, and edges with 4 Ta. Through its 2 O and 4 Br, Ta shares edges with 4 Ga, and corners with 2 Ta (Ta–O–Ta 180°).", "The strongest bonds, judged by their lengths, form layers, and the shortest contact between those is Br–Br at 3.81 Å.", "The formation energy is relative to α-Ga, bcc Ta, O₂ molecules and solid Br₂.", "No moments survive from a start with parallel spins.", "The band gap is indirect, from the zone-boundary point k = (0, 0, 0.5) to a point near k = (0, 0.52, 0). The least direct gap lies at the zone-boundary point k = (0, 0, 0.5). Here k is in the reciprocal axes of the conventional cell."]}, "run_times": {"relaxation_and_ground_state": ["The learned potential PET-MAD, first guess at the structure, which DFT may not use (7 atoms): 13 s on 4 vCPUs (AMD EPYC).", "r²SCAN+rVV10 single point, 3 runs (7 atoms): from 9 s (36 k-points) to 22 s (60 k-points, spin-polarised) on 4 vCPUs (Intel Xeon), summing to 51 s.", "r²SCAN+rVV10 relaxation, 3 runs (7 atoms): from 13 s (36 k-points, 2 steps) to 36 s (60 k-points, 8 steps) on 4 vCPUs (Intel Xeon), summing to 74 s.", "r²SCAN+rVV10 relaxation (7 atoms, 225 k-points, 5 steps): 17 s on 16 vCPUs (Intel Xeon).", "r²SCAN+rVV10 single point with band energies, 2 runs (7 atoms, 60 k-points): 15 s (bands at 13 k-points) and 31 s (bands at 88 k-points) on 4 vCPUs (Intel Xeon).", "r²SCAN+rVV10+SOC single point with band energies (7 atoms, 36 k-points, bands at 12 k-points): 4 s on 16 vCPUs (AMD EPYC).", "Together these used 18 vCPU-minutes."]}}